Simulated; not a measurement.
{"material": "amorphous Si₈₄Al₁₆ oxide", "nominal_atomic_percent": {"Al": 5.48, "O": 65.75, "Si": 28.77}, "how_its_cells_were_made": "The learned potential PET-MAD-S 1.6 cooled 6 melts of about 101 atoms (starting temperature 4300 to 4500 K) at 94 to 99 K/ps, with its pressure corrected to DFT's, to 45% of their starting temperature, and then to 300 K in a few ps. VASP, in r²SCAN+rVV10 without spin, then relaxed each glass's atoms and volume at 0 K. Springs kept the hot anions from pairing. So fast a quench leaves more disorder than a real glass has, and the composition may really crystallise or unmix.", "cell": "Number 1 of 6. One cell's values scatter about the glass's.", "atoms_in_the_cell": {"Al": 6, "O": 67, "Si": 29}, "structure": {"method": "A learned potential's quench, last relaxed in r²SCAN+rVV10 by our DFT code.", "cubic_cell_side_angstrom": 11.318, "positions_angstrom": {"Al": [[3.08, 8.66, 2.58], [5.82, 10.2, 1.34], [4.8, 10.58, 10.0], [1.05, 3.07, 1.0], [6.75, 8.11, 11.09], [9.24, 0.04, 10.6]], "O": [[11.1, 0.51, 6.84], [10.87, 0.23, 11.31], [3.49, 9.92, 9.12], [8.84, 9.71, 10.78], [1.49, 1.6, 4.24], [5.57, 0.47, 9.07], [4.26, 6.13, 4.49], [1.28, 10.48, 5.09], [4.3, 11.29, 0.34], [1.24, 9.32, 10.32], [1.27, 9.81, 7.67], [10.93, 8.68, 3.38], [11.08, 6.11, 7.27], [2.52, 8.07, 4.13], [8.83, 7.15, 2.71], [1.5, 4.66, 0.77], [0.29, 2.62, 10.71], [5.76, 3.71, 3.26], [1.51, 7.28, 0.66], [8.87, 1.9, 6.7], [7.08, 8.78, 1.5], [4.11, 2.25, 10.36], [5.9, 9.64, 10.92], [4.32, 2.32, 1.64], [1.78, 9.88, 2.39], [1.98, 5.92, 5.67], [8.0, 1.08, 11.26], [5.55, 10.1, 5.15], [11.07, 6.24, 2.09], [10.29, 2.32, 4.57], [6.79, 3.23, 0.87], [6.14, 0.03, 2.69], [9.03, 3.37, 10.53], [9.49, 4.43, 6.0], [10.98, 0.03, 3.27], [1.27, 6.94, 9.32], [8.9, 7.08, 6.4], [9.59, 8.68, 8.44], [4.61, 2.63, 7.89], [10.98, 4.9, 9.6], [3.76, 7.29, 1.78], [3.05, 3.57, 6.04], [6.23, 4.88, 5.61], [4.62, 9.53, 2.61], [9.42, 0.38, 8.89], [4.66, 4.84, 1.24], [10.53, 7.7, 10.73], [7.97, 7.42, 10.11], [2.05, 1.52, 0.54], [6.25, 6.54, 2.48], [3.65, 0.12, 3.97], [7.73, 9.36, 6.55], [2.06, 5.73, 3.04], [6.64, 2.79, 9.63], [7.23, 8.49, 4.11], [3.09, 1.0, 6.31], [10.63, 2.63, 8.38], [1.56, 0.41, 9.49], [4.19, 5.72, 7.08], [5.58, 6.89, 11.26], [10.6, 6.39, 4.62], [10.4, 9.34, 6.13], [7.76, 2.97, 4.66], [0.07, 2.5, 2.24], [1.86, 4.76, 8.06], [5.83, 7.55, 6.12], [5.28, 2.33, 5.4]], "Si": [[7.33, 7.71, 2.72], [5.44, 3.53, 1.72], [2.43, 0.5, 4.92], [5.02, 6.42, 1.36], [0.8, 0.99, 10.77], [0.63, 5.68, 8.55], [0.0, 1.62, 3.56], [9.96, 1.29, 7.73], [1.28, 5.98, 1.64], [2.77, 5.0, 6.75], [6.57, 8.87, 5.52], [5.28, 2.02, 9.21], [10.02, 5.95, 6.06], [2.68, 6.49, 4.32], [10.44, 3.41, 9.77], [9.24, 8.37, 10.01], [10.35, 7.13, 3.21], [4.03, 2.35, 6.43], [9.12, 2.93, 5.48], [5.18, 6.1, 5.83], [0.53, 9.99, 3.36], [5.07, 10.7, 3.71], [1.93, 10.15, 9.11], [0.81, 7.8, 10.61], [9.13, 8.61, 6.91], [0.29, 10.33, 6.52], [7.62, 2.6, 10.93], [6.24, 3.48, 4.75], [3.75, 1.49, 0.4]]}}, "density": {"method": "The volume that VASP's r²SCAN+rVV10 gave after the learned potential's quench.", "known_error": "It was 4% from the measured density (root mean square) in 45 oxide glasses and dense films.", "g_per_cm3": 2.35}, "thermal_conductivity": {"method": "Calculated by the harmonic theory of Allen and Feldman, in r²SCAN+rVV10 without spin, by our plane-wave PAW DFT code. That relaxed the cell's atoms again at its volume, to 0.003 eV/Å, and found its force constants by perturbation theory, at 500 eV and Γ. They were interpolated to 4×4×4 wavevectors, with the long-ranged forces of the Born charges. A mode's diffusivity sums its couplings to the others by the heat flux, and we gave that sum's delta function a Gaussian's standard deviation of 1.5 meV, which is four spacings of the lower half of the modes. The modes have Bose–Einstein statistics, and the structure is frozen at every temperature. Anharmonicity, the long free paths of sound waves, any electrons' heat and a film's interfaces are left out.", "known_error": "It usually reads low, and it failed its check on films. For about 55 bulk oxide glasses at room temperature, it gave a median 0.8 of the measured value, and 0.65 to 1.1 for eight in ten. About a quarter of those were measured as diffusivities, which we multiplied by our own heat capacities. For 19 oxide and nitride films the median was 0.8 too, but that range was 0.5 to 1.6, and it predicted the changes between one laboratory's films no better than assuming none. In–Zn and In–Ga–Zn oxides read 0.45 to 0.75, and no oxide of Hf or Zr could be checked. Other temperatures are nearly unchecked, and the cold values can be much lower still, as Si₃N₄'s was at 100 K.", "at_300_k_w_per_m_k": 0.966, "along_x_y_and_z_at_300_k_w_per_m_k": [1.07, 0.929, 0.898], "by_temperature_w_per_m_k": {"100 K": 0.475, "150 K": 0.666, "200 K": 0.799, "250 K": 0.895, "300 K": 0.966, "400 K": 1.06, "500 K": 1.13, "600 K": 1.17}}, "dielectric_response": {"method": "Perturbation theory in r²SCAN+rVV10 by our DFT code, on a shifted 2×2×2 mesh, with the ions' part from the harmonic modes at Γ. One soft mode can dominate that part in a cell.", "known_error": "These weren't themselves checked against measurements. In 356 oxide cells both constants were a median 2% above those of a method in VASP, whose static constant erred by about 25% against measured oxides. That one was 1.6 to 1.8 times too high for five of nine films with much La or Zr, and only 0.4 to 0.6 of the four highest measured constants, those of Nb₂O₅, SrTa₂O₆, LaLuO₃ and a bismuth borate.", "electronic_dielectric_constant": 2.24, "static_dielectric_constant": 4.33, "mean_born_charges_e": {"Al": 2.6, "O": -1.62, "Si": 3.2}}, "run_times": ["r²SCAN+rVV10 relaxation, perturbation theory with a field and Allen–Feldman sums in our DFT code (102 atoms): 422 s on 16 vCPUs (AMD EPYC)."]}